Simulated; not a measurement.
{"formula": "La2CoGaO6", "space_group": "R-3", "property": "effective masses", "method": {"name": "r²SCAN+U without spin–orbit coupling or phonons, as the bare bands' conductivity masses, averaged over each edge's carriers at 300 K", "program": "The DFT code and BoltzTraP2 26.3.1"}, "notes": ["A carrier's mass is the harmonic mean over directions.", "The distance to the next band is the least at one k-point, among the states within 0.1 eV of the edge.", "Coordinates of k are in the reciprocal axes of the conventional cell.", "The remaining notes are on the crystal's structure and ground state.", "In a compound of low-spin Fe, Co or Ni without moments, the gap in r²SCAN+U can be too wide as well as too narrow."], "caution": "Some of these results are doubtful; see the notes after them.", "values": {"electron_mass_mₑ": 1.1, "electron_masses_by_direction_mₑ": {"in the ab plane": 1.1, "along c": 1.1}, "electron_density_of_states_mass_mₑ": 2.2, "effective_density_of_conduction_states_at_300_K_per_cm3": 8.1e+19, "conduction_bottom_at": "zone-boundary point k = (0, 0.5, 1)", "distance_to_the_next_conduction_band_eV": 1.15, "hole_mass_mₑ": 4.0, "hole_masses_by_direction_mₑ": {"in the ab plane": 4.9, "along c": 2.9}, "hole_density_of_states_mass_mₑ": 9.7, "effective_density_of_valence_states_at_300_K_per_cm3": 7.6e+20, "valence_top_at": "zone-boundary point k = (0, 0.5, 1)", "distance_to_the_next_valence_band_eV": 0.08}, "structure": {"cell": {"a": 5.466, "c": 13.174}, "sites": [["La", "6c", 0, 0, 0.2495], ["Co", "3a", 0, 0, 0], ["Ga", "3b", 0, 0, 0.5], ["O", "18f", 0.0041, 0.4488, 0.7493]], "relaxed_in": "r²SCAN+U (U = 2.3 eV on Co)", "starting_structure": "a calculated one from the Materials Project"}, "ground_state": {"method": "r²SCAN+U", "program": "dft", "energy_above_hull_meV_per_atom": 0, "magnetic_order": "none"}, "notes_on_the_results": {"on_the_method": {"known_error": "We have no test on bands as narrow as its holes', whose masses depend strongly on the functional and the U, and whose real carriers often hop as small polarons."}}, "run_times": {"this_property": ["r²SCAN+U single point with band energies, 5 runs (10 atoms, 7×7×7 k-mesh): from 14 s to 17 s (both of those: bands at 260 k-points) on 16 vCPUs (AMD EPYC), summing to 77 s.", "BoltzTraP2, band interpolation and Boltzmann transport (10 atoms, 5 bands, 788 irreducible k-points): 23 s on 4 vCPUs (Intel Xeon).", "Together these used 22 vCPU-minutes."]}}